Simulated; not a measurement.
{"material": "amorphous Sb₅₀Te₅₀", "family": "infrared chalcogenide glasses", "design": {"base": "Te", "second": "Sb", "second_percent": 50, "third": null, "third_percent": 0, "fourth": null, "fourth_percent": 0}, "nominal_atomic_percent": {"Sb": 50.0, "Te": 50.0}, "method": "A learned potential (a NEP) cooled 6 melts of about 100 atoms (starting temperature 1200 K) at 0.7 to 2.1 K/ps, under 0.3 GPa, and another, PET-MAD, annealed them. r²SCAN+rVV10 then relaxed each glass's atoms and volume at 0 K. The melts were cooled under a load, which was chosen to bring six trial glasses near their measured densities. So fast a quench leaves more disorder than a real glass has, and the composition may really crystallise or unmix. The cells were relaxed in r²SCAN+rVV10 at one k-point, without spin, first by VASP and then more tightly by our DFT code, which moved a cell's atoms by up to 0.83 Å. The density, the neighbours, the spectrum and HSE06's levels are our DFT code's, of the cells as it left them. The moduli, the formation energy and any dielectric constant are VASP's, of the cells as VASP had left them. A cell counts as relaxed if no force is over 0.15 eV/Å. A learned potential proposes how the ions follow a strain or a field, and directions in which it slides are pinned. That can leave one cell's modulus a fifth too high. The moduli are Voigt's averages, an upper bound. Neighbours are counted within 0.4 Å of the sum of their covalent radii but not across four-membered rings, and their means are over the atoms. The mean bond length averages each kind of bond's median. The formation energy is from the elements' crystals and molecules, whose runs had their own cutoff and k-meshes, with no correction. The electrons' responses are plain r²SCAN's. The spectrum is our DFT code's, of independent electrons on a 2×2×2 mesh, with the empty bands raised by HSE06's shift. Tauc's line is fitted where α is 100,000 to 400,000 per cm. The index is at 1550 nm, from that spectrum alone. The index leaves out the defects' absorption, below the Tauc gap or under 0.25 eV in r²SCAN. A nearly gapless cell's index can be a fifth from the others'. The gap between a cell's HSE06 levels is left out where its gap at Γ in r²SCAN+rVV10 is under 0.25 eV, as such a cell may have a lower state with spin.", "check_against_measurements": {"summary": "Against measurements on chalcogenide films and glasses, this method's mean error, and its root-mean-square error in a change, were: density 3% low and 4% (32 cases, and 1 with no value); Young's modulus 14% low and 20% (32 cases); index 7% high and 11% (18 cases); dielectric constant κ 4% high and 24% (8 cases, and 2 with no value); Tauc gap 22% low and 29% (27 cases). Over amorphous materials of all sorts, they were 1% high and 2% for 50 bond lengths, and 1% high and 13% for 53 coordination numbers. Between like materials the Tauc gap did no better than predicting no change. There were too few cases to judge dielectric constant κ. No formation energy or thermal conductivity was compared. The check didn't have our DFT code's relaxation, spectra and levels, so the errors with those are untested.", "properties": {"density": {"bar": "met", "least_change_taken_as_resolved": "10%"}, "Young's modulus": {"bar": "missed, with an error in a change of 20%, against a bar of 13% and 44% for predicting no change", "least_change_taken_as_resolved": "22%"}, "refractive index": {"bar": "missed, with an error in a change of 11%, against a bar of 3.5% and 22% for predicting no change", "least_change_taken_as_resolved": "13%"}, "mean bond length": {"bar": "missed, with an error in a change of 2.7% among films, against a bar of 2% and 22% for predicting no change", "least_change_taken_as_resolved": "4%"}, "mean coordination number": {"bar": "missed, with an error in a change of 13% (15% among films), against a bar of 10% and 69% for predicting no change", "least_change_taken_as_resolved": "17%"}}, "failed": {"Tauc gap, between like materials": "an error in a change of 29%, against a bar of 9% and 24% for predicting no change"}}, "caution": "Some of these results are doubtful; see the notes after them.", "density_g_per_cm3": {"mean": 5.913, "standard_error": 0.024, "cells": 5}, "youngs_modulus_gpa": null, "refractive_index": {"mean": 5.218, "standard_error": 0.094, "cells": 5}, "tauc_gap_ev": {"mean": 0.581, "standard_error": 0.029, "cells": 5}, "mean_coordination": {"mean": 2.672, "standard_error": 0.024, "cells": 5}, "mean_bond_length_angstrom": {"mean": 2.892, "standard_error": 0.004, "cells": 5}, "formation_energy_ev_per_atom": {"mean": 0.029, "standard_error": 0.003, "cells": 5}, "reuss_lower_bound_on_youngs_modulus_gpa": null, "neighbours": {"Sb": {"Sb": {"number": 1.088, "median_distance_angstrom": 2.916}, "Te": {"number": 2.104, "median_distance_angstrom": 2.887}}, "Te": {"Sb": {"number": 2.104, "median_distance_angstrom": 2.887}, "Te": {"number": 0.048, "median_distance_angstrom": 2.839}}}, "spectrum": {"note": "Near and below the gap it includes the defect states that so fast a quench leaves. There one cell's transition can dominate, and so coarse a mesh can exaggerate it.", "photon_energy_ev": [0.1, 0.6, 1.1, 1.6, 2.1, 2.6, 3.1, 3.6], "epsilon_2": [0.0, 4.393, 11.865, 20.536, 24.813, 23.788, 20.015, 15.794]}, "each_cells_hse06_gap_between_levels_at_gamma_ev": null, "hse06_shift_of_the_spectrum_ev": 0.231, "each_cells_refractive_index": [5.124, 5.06, 5.03, 5.498, 5.401], "notes_on_the_results": {"why_null": "Values of each_cells_hse06_gap_between_levels_at_gamma_ev, youngs_modulus_gpa and reuss_lower_bound_on_youngs_modulus_gpa that aren't known to be sound are left out.", "remarks": ["3 of the 6 melts showed Bragg peaks at first, and ended amorphous only when cooled again, faster.", "1 of the 6 melts ended with crystallites or stacked layers, and is left out.", "Cell 2 gave no response to a field. The electrons didn't reach self-consistency.", "Cell 3 gave no response to a field. The electrons didn't reach self-consistency.", "Cell 4 gave no response to a field. As VASP had left it, its gap in r²SCAN is under 0.25 eV, which is too narrow for a finite field.", "HSE06's highest filled and lowest empty levels at Γ may be a defect's.", "HSE06's shift is how much further apart it puts the six levels on each side of the gap, on average, than r²SCAN does.", "Tauc's line is fitted to the cells' mean r²SCAN spectrum of independent electrons, raised by HSE06's shift, where α is 100,000 to 400,000 cm⁻¹.", "The cells that have a spectrum have a mean density of 5.913 g/cm³.", "These cells' mean spectrum absorbs at the index's wavelength (α is about 50,000 cm⁻¹), so that figure is the real part."]}, "run_times": ["melt and quench on a learned NEP in LAMMPS, and an anneal on PET-MAD-S 1.6, 6 runs (100 atoms): 1,160 to 1,489 s each on 4 vCPUs (AMD EPYC).", "r²SCAN+rVV10 relaxation in our DFT code, 5 runs (100 atoms): 143 to 884 s each on 8 vCPUs (AMD EPYC, Intel Xeon).", "r²SCAN optical spectrum and HSE06 levels in our DFT code, 5 runs (100 atoms): 145 to 417 s each on 16 vCPUs (AMD EPYC, Intel Xeon)."]}